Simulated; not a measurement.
{"formula": "Au8SnSb6", "space_group": "P-1", "property": "plasma frequency and Fermi velocity", "method": {"name": "r²SCAN", "program": "The DFT code and BoltzTraP2 26.3.1", "known_error": "In our tests on 28 metals, its plasma frequencies missed the measured ones by 13% in the median and were mostly too high, most of all in the magnets Fe and FeSn, at 1.7 and 2.6 times the measured."}, "notes": ["BoltzTraP2 interpolated the bands from 6801 irreducible k-points. The sums over the Fermi surface are at 300 K, without spin–orbit coupling. The plasma frequency is Drude's, unscreened. All electrons are taken to have one mean free path λ, which isn't calculated. Correlations that make electrons heavier are left out."], "caution": "The crystal's structure or ground state is in some doubt; see the notes after the results.", "structure": {"cell": {"a": 4.418, "b": 9.123, "c": 9.572, "alpha": 107.35, "beta": 94.8, "gamma": 93.99}, "sites": [["Au", "2i", 0.0929, 0.707, 0.6911], ["Au", "2i", 0.439, 0.9911, 0.7965], ["Au", "2i", 0.3866, 0.7714, 0.3325], ["Au", "2i", 0.4621, 0.2554, 0.0586], ["Sn", "1a", 0, 0, 0], ["Sb", "2i", 0.0463, 0.6631, 0.0665], ["Sb", "2i", 0.1993, 0.0906, 0.4285], ["Sb", "2i", 0.4244, 0.4781, 0.3432]], "relaxed_in": "r²SCAN", "starting_structure": "a calculated one from the Alexandria database"}, "values": {"plasma_frequency_eV": 3.35, "rms_fermi_velocity_1e5_m_per_s": 5.83, "resistivity_times_mean_free_path_1e-16_ohm_m2": 27.2, "lowest_plasma_frequency_eV": 2.97, "highest_plasma_frequency_eV": 3.95, "resistivity_times_mean_free_path_along_best_axis_1e-16_ohm_m2": 20.6, "resistivity_times_mean_free_path_along_worst_axis_1e-16_ohm_m2": 33.0}, "ground_state": {"method": "r²SCAN", "program": "dft", "energy_above_hull_meV_per_atom": 78, "magnetic_order": "none"}, "notes_on_the_results": {"notes": ["The plasma frequency is 3.95 eV at 13° from the normal to the bc plane, 3.04 at 16° from [011] and 2.97 at 21° from [11−1], with a root mean square of 3.35. On their own k-mesh, these sums have 0.31 states per eV and atom at the Fermi level.", "The resistivity times λ is 20.6 × 10⁻¹⁶ Ω m² at 13° from the normal to the bc plane, 31.8 at 13° from c and 33.0 at 5° from the normal to the ac plane, with a harmonic mean of 27.2.", "The remaining notes are on the crystal's structure and ground state.", "The crystal's relaxation moved far from the starting structure.", "Started from a learned potential's guess instead, DFT relaxes the crystal into another form, with space group P-1 and 23.69 Å³ per atom, which is 5 meV per atom lower, and which the energy above the hull doesn't count."]}, "run_times": {"this_property": ["r²SCAN single point with band energies, 20 runs (15 atoms, 128 k-points): from 44 s (bands at 121 k-points) to 3.0 min (bands at 755 k-points) on 16 vCPUs (Intel Xeon), summing to 34 min.", "BoltzTraP2, band interpolation and Boltzmann transport, 4 runs (15 atoms, 7 bands): from 3 s (121 irreducible k-points) to 34 s (2,451 irreducible k-points) on 4 vCPUs (AMD EPYC), summing to 44 s.", "BoltzTraP2, band interpolation and Boltzmann transport (15 atoms, 7 bands, 6,801 irreducible k-points): 79 s on 32 vCPUs (AMD EPYC).", "Together these used 9.8 vCPU-hours."]}}